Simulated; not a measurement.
{"formula": "MnGa4", "space_group": "Im-3m", "property": "relaxed structure and ground state", "method": {"name": "LDA", "program": "dft", "in_general": "The crystal is relaxed with density functional theory in a plane-wave PAW code, using LDA, the local density approximation, with spin. DFT starts from a learned potential's guess (PET-MAD or PET-OMat) where that lies near the starting structure, and from the starting structure too where the guess goes far. A few collinear magnetic orders are tried wherever a moment survives, and the relaxation keeps the starting symmetry unless such an order lowers it. All this is at 0 K, for perfectly ordered crystals, without zero-point energy, spin–orbit coupling, a Hubbard U or long-range dispersion forces.", "caveats": ["Its PAW files were made for PBE, and in tests two programs' LDA formation energies typically differed by 0.01 eV per atom, and by 0.02 in oxides."]}, "structure": {"cell": {"a": 5.45}, "sites": [["Mn", "2a", 0, 0, 0], ["Ga", "8c", 0.25, 0.25, 0.25]], "relaxed_in": "LDA", "starting_structure": "a calculated one from the Materials Project", "before_relaxation": {"space_group": "Im-3m", "cell": {"a": 5.544}, "sites": [["Mn", "2a", 0, 0, 0], ["Ga", "8c", 0.25, 0.25, 0.25]]}}, "values": {"volume_Å3_per_atom": 16.19, "density_g_per_cm3": 6.85, "formation_energy_eV_per_atom": -0.19, "band_gap_eV": 0.0, "magnetic_order": "antiferromagnetic", "net_spin_moment_μB_per_formula_unit": 0.0, "largest_atomic_spin_moment_μB": 0.79}, "notes_on_the_results": {"notes": ["Relaxed MnGa₄: space group Im-3m, 5 atoms in the primitive cell, 16.19 Å³ per atom, 6.85 g/cm³", "Neighbours: Mn has 8 Ga at 2.36 Å [cube]. Ga has 2 Mn at 2.36 Å (180° apart) and 6 Ga at 2.73 Å.", "Formation energy: −0.190 eV per atom, from α-Mn (space group I-43m) and α-Ga (space group Cmce).", "Magnetism: antiferromagnetic, with no net moment. Spins are opposed in all of the Mn–Mn pairs at 4.72 Å and in none at 5.45 Å. The spins form alternating (100) layers, 2.7 Å apart. The moments within atomic spheres, whose radii are about 0.4 of each atom's shortest bond and so grow with it, are Mn ±0.79 μB.", "This is the lowest state found from eight collinear starts. On the structure relaxed from parallel spins, rougher runs with fewer k-points give the states these energies in meV per Mn, by the share of Mn–Mn pairs that are opposed: this order (all at 4.72 Å), −22; parallel (0.5 μB on Mn), 0; no moments, +15.3. With the full k-points, and relaxed only where that promised a gain, this state lies 14.3 meV per Mn below parallel spins. Relaxing this order promised next to no gain, so its structure is the one to which the parallel start relaxed.", "Band gap (LDA): none, so it is a metal. The density of states at the Fermi level, averaged over about 0.1 eV, is 0.35 per eV per atom."]}, "run_times": {"this_calculation": ["LDA single point, 13 runs: from 5 s (5 atoms, 8×8×8 k-mesh, light settings) to 27 s (10 atoms, 256 k-points, spin-polarised, light settings) on 4 vCPUs (Intel Xeon), summing to 2.6 min.", "LDA relaxation (5 atoms, 8×8×8 k-mesh, spin-polarised, 5 steps): 11 s on 4 vCPUs (Intel Xeon).", "LDA single point with band energies (10 atoms, 9×9×9 k-mesh, bands at 68 k-points, spin-polarised): 27 s on 4 vCPUs (Intel Xeon).", "Together these used 13 vCPU-minutes."]}}